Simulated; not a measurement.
{"material": "Si₀.₉₃₇₅Ge₀.₀₆₂₅/Si₀.₇₈₁₂₅Ge₀.₂₁₈₇₅ on Si(001)", "family": "junctions of silicon, germanium and tin", "design": {"substrate": "Si", "face": "001", "first": "Si0.9375Ge0.0625", "second": "Si0.78125Ge0.21875"}, "junction": "Si₀.₉₃₇₅Ge₀.₀₆₂₅/Si₀.₇₈₁₂₅Ge₀.₂₁₈₇₅ on Si(001)", "substrate": "Si", "face": "001", "method": "VASP. Each layer is strained to the substrate's lattice and relaxed in r²SCAN+rVV10. Its band edges are HSE06's, plus the shift that spin–orbit coupling gives the valence edge in r²SCAN. A superlattice of the two, relaxed in r²SCAN, lines them up. An alloy's conduction edge is the centre of its lowest unfolded valley. Its valence edge comes from the centre of its cell's three top levels, split again by the standard three-band formula, with its parents' calculated splitting under this strain and the cell's own strength of spin–orbit coupling.", "check_against_measurements": {"summary": "Against 19 measured junctions on (001), the barrier for holes missed by 0.10 eV on average, which passed narrowly. Most were measured by only one laboratory each, 17 have pure silicon as one side, and only three differ in tin, by up to 10%. The four barriers for electrons all join silicon to alloys with at most 35% germanium, so those in germanium-rich or tin alloys are unchecked, as are junctions of germanium with its tin alloys, the (110) face and the gaps.", "properties": {"barrier for holes": {"bar": "met", "least_change_taken_as_resolved": "0.2 eV"}, "barrier for electrons": {"bar": "missed, with only four measured junctions against the six needed, though those were 0.05 eV off on average", "least_change_taken_as_resolved": "0.2 eV"}}}, "limits": "The atoms are at rest and the interfaces abrupt. Each layer is taken as coherent and uniform, whether or not it could be grown so. This method's gaps are mostly too small, by up to about 0.3 eV in cubic III–V compounds, 0.5 in cubic II–VI ones and 0.9 in ZnO, so it can close a narrow gap that is really open. Against the centre of the top levels in cells of 256 atoms, in r²SCAN without spin–orbit coupling, an alloy's valence edge was mostly within 0.04 eV, but up to 0.12 too low in alloys of very unlike anions, whose highest, partly localised level lay up to 0.18 above it. The small cell also mixes the valleys, so the conduction edge can lie 0.3 eV above the cell's lowest level, and is then uncertain by about 0.1.", "definition": "A barrier is the step in energy that a carrier meets in passing from the first layer into the second, as the mean of the superlattice's two interfaces. For electrons it is the second layer's conduction edge less the first's, and for holes the first layer's valence edge less the second's.", "barriers_eV": {"HSE06": {"electrons": 0.048, "holes": -0.15}, "HSE06 with spin–orbit coupling": {"electrons": 0.048, "holes": -0.165}}, "alignment_as_calculated": "of type II, with electrons in the first layer and holes in the second, whose edges lie 0.91 eV apart, though its smaller barrier is near enough to zero for the method's error to change the type", "first_layer": {"material": "Si0.9375Ge0.0625", "cell": "one special quasirandom structure of 32 atoms", "unstrained_a_by_Vegards_law_A": 5.445, "mean_strain_in_plane_percent": -0.24, "strain_along_growth_axis_percent": 0.15, "mean_tensile_stress_in_plane_GPa": -0.4, "mean_bond_lengths_A": {"Si–Ge": 2.383, "Si–Si": 2.351}, "band_gap_eV": {"HSE06": 1.095, "HSE06 with spin–orbit coupling": 1.073}, "HSE06_valleys_above_conduction_edge_eV": {"Δ": [0.0, 0.0, 0.03], "X": [0.13, 0.11, 0.15], "L": [1.04, 1.04, 1.04, 1.04], "Γ": [2.16]}, "splitting_of_top_two_valence_bands_from_its_parents_under_this_strain_eV": 0.018, "small_cells_own_highest_level_above_the_valence_edge_eV": -0.0, "structure_before_relaxing": {"cell_A": [[7.682, 0.0, 0.0], [0.0, 7.682, 0.0], [0.0, 0.0, 10.914]], "symbols": ["Si", "Si", "Si", "Si", "Si", "Si", "Si", "Si", "Si", "Si", "Si", "Si", "Si", "Si", "Si", "Si", "Si", "Si", "Si", "Si", "Si", "Ge", "Si", "Si", "Si", "Si", "Si", "Si", "Si", "Si", "Si", "Ge"], "positions_A": [[0.0, 0.0, 0.682], [1.92, 0.0, 2.046], [1.92, 1.92, 3.411], [0.0, 1.92, 4.775], [0.0, 0.0, 6.139], [1.92, 0.0, 7.504], [1.92, 1.92, 8.868], [0.0, 1.92, 10.232], [0.0, 3.841, 0.682], [1.92, 3.841, 2.046], [1.92, 5.762, 3.411], [0.0, 5.762, 4.775], [0.0, 3.841, 6.139], [1.92, 3.841, 7.504], [1.92, 5.762, 8.868], [0.0, 5.762, 10.232], [3.841, 0.0, 0.682], [5.762, 0.0, 2.046], [5.762, 1.92, 3.411], [3.841, 1.92, 4.775], [3.841, 0.0, 6.139], [5.762, 0.0, 7.504], [5.762, 1.92, 8.868], [3.841, 1.92, 10.232], [3.841, 3.841, 0.682], [5.762, 3.841, 2.046], [5.762, 5.762, 3.411], [3.841, 5.762, 4.775], [3.841, 3.841, 6.139], [5.762, 3.841, 7.504], [5.762, 5.762, 8.868], [3.841, 5.762, 10.232]]}, "structure_after_relaxing": {"cell_A": [[7.682, 0.0, 0.0], [0.0, 7.682, 0.0], [0.0, 0.0, 10.907]], "symbols": ["Si", "Si", "Si", "Si", "Si", "Si", "Si", "Si", "Si", "Si", "Si", "Si", "Si", "Si", "Si", "Si", "Si", "Si", "Si", "Si", "Si", "Ge", "Si", "Si", "Si", "Si", "Si", "Si", "Si", "Si", "Si", "Ge"], "positions_A": [[-0.0, 0.001, 0.68], [1.917, 0.004, 2.049], [1.917, 1.924, 3.408], [0.003, 1.924, 4.767], [0.023, 0.004, 6.111], [1.917, 0.003, 7.493], [1.92, 1.921, 8.862], [0.003, 1.924, 10.229], [0.004, 3.84, 0.685], [1.917, 3.838, 2.049], [1.921, 5.758, 3.403], [0.003, 5.758, 4.766], [0.001, 3.837, 6.131], [1.917, 3.838, 7.494], [1.898, 5.761, 8.842], [0.004, 5.758, 10.229], [3.841, 0.023, 0.701], [5.765, 0.004, 2.05], [5.765, 1.92, 3.414], [3.837, 1.924, 4.768], [3.817, -0.0, 6.116], [5.765, 0.003, 7.493], [5.762, 1.943, 8.881], [3.838, 1.924, 10.23], [3.838, 3.818, 0.706], [5.765, 3.838, 2.05], [5.761, 5.762, 3.408], [3.837, 5.758, 4.767], [3.84, 3.841, 6.136], [5.765, 3.837, 7.495], [5.785, 5.738, 8.862], [3.838, 5.758, 10.23]]}}, "second_layer": {"material": "Si0.78125Ge0.21875", "cell": "one special quasirandom structure of 32 atoms", "unstrained_a_by_Vegards_law_A": 5.48, "mean_strain_in_plane_percent": -0.88, "strain_along_growth_axis_percent": 0.46, "mean_tensile_stress_in_plane_GPa": -1.4, "mean_bond_lengths_A": {"Ge–Ge": 2.423, "Si–Ge": 2.381, "Si–Si": 2.348}, "band_gap_eV": {"HSE06": 0.992, "HSE06 with spin–orbit coupling": 0.956}, "HSE06_valleys_above_conduction_edge_eV": {"Δ": [0.0, 0.0, 0.11], "X": [0.1, 0.13, 0.2], "L": [0.89, 0.89, 0.89, 0.9], "Γ": [2.12]}, "splitting_of_top_two_valence_bands_from_its_parents_under_this_strain_eV": 0.049, "small_cells_own_highest_level_above_the_valence_edge_eV": -0.003, "structure_before_relaxing": {"cell_A": [[7.682, 0.0, 0.0], [0.0, 7.682, 0.0], [0.0, 0.0, 11.051]], "symbols": ["Si", "Si", "Si", "Si", "Si", "Si", "Si", "Si", "Si", "Si", "Ge", "Si", "Si", "Si", "Ge", "Si", "Si", "Si", "Si", "Si", "Si", "Si", "Si", "Ge", "Ge", "Si", "Si", "Si", "Ge", "Ge", "Ge", "Si"], "positions_A": [[0.0, 0.0, 0.691], [1.92, 0.0, 2.072], [1.92, 1.92, 3.453], [0.0, 1.92, 4.835], [0.0, 0.0, 6.216], [1.92, 0.0, 7.598], [1.92, 1.92, 8.979], [0.0, 1.92, 10.36], [0.0, 3.841, 0.691], [1.92, 3.841, 2.072], [1.92, 5.762, 3.453], [0.0, 5.762, 4.835], [0.0, 3.841, 6.216], [1.92, 3.841, 7.598], [1.92, 5.762, 8.979], [0.0, 5.762, 10.36], [3.841, 0.0, 0.691], [5.762, 0.0, 2.072], [5.762, 1.92, 3.453], [3.841, 1.92, 4.835], [3.841, 0.0, 6.216], [5.762, 0.0, 7.598], [5.762, 1.92, 8.979], [3.841, 1.92, 10.36], [3.841, 3.841, 0.691], [5.762, 3.841, 2.072], [5.762, 5.762, 3.453], [3.841, 5.762, 4.835], [3.841, 3.841, 6.216], [5.762, 3.841, 7.598], [5.762, 5.762, 8.979], [3.841, 5.762, 10.36]]}, "structure_after_relaxing": {"cell_A": [[7.682, 0.0, 0.0], [0.0, 7.682, 0.0], [0.0, 0.0, 11.011]], "symbols": ["Si", "Si", "Si", "Si", "Si", "Si", "Si", "Si", "Si", "Si", "Ge", "Si", "Si", "Si", "Ge", "Si", "Si", "Si", "Si", "Si", "Si", "Si", "Si", "Ge", "Ge", "Si", "Si", "Si", "Ge", "Ge", "Ge", "Si"], "positions_A": [[0.0, 0.01, 0.698], [1.913, 0.023, 2.05], [1.914, 1.909, 3.435], [0.003, 1.913, 4.807], [-0.003, 0.007, 6.183], [1.913, 0.02, 7.54], [1.888, 1.913, 8.923], [0.0, 1.912, 10.326], [-0.004, 3.83, 0.694], [1.893, 3.816, 2.075], [1.911, 5.771, 3.441], [-0.019, 5.769, 4.837], [0.021, 3.836, 6.164], [1.893, 3.822, 7.564], [1.913, 5.768, 8.947], [0.004, 5.768, 10.373], [3.84, -0.013, 0.718], [5.769, 0.0, 2.07], [5.769, 1.913, 3.441], [3.839, 1.894, 4.781], [3.844, 0.011, 6.187], [5.769, 0.025, 7.545], [5.792, 1.89, 8.945], [3.84, 1.89, 10.298], [3.844, 3.853, 0.714], [5.789, 3.84, 2.095], [5.773, 5.768, 3.447], [3.862, 5.789, 4.812], [3.82, 3.832, 6.168], [5.79, 3.819, 7.572], [5.768, 5.797, 8.971], [3.835, 5.787, 10.349]]}}, "superlattice_before_relaxing": {"cell_A": [[7.682, 0.0, 0.0], [0.0, 7.682, 0.0], [0.0, 0.0, 32.876]], "symbols": ["Si", "Si", "Si", "Si", "Si", "Si", "Si", "Si", "Si", "Si", "Si", "Si", "Si", "Si", "Si", "Si", "Si", "Si", "Si", "Si", "Si", "Ge", "Si", "Si", "Si", "Si", "Si", "Si", "Si", "Si", "Si", "Ge", "Si", "Si", "Si", "Si", "Si", "Si", "Si", "Si", "Si", "Si", "Si", "Si", "Si", "Si", "Si", "Si", "Si", "Si", "Si", "Si", "Si", "Si", "Si", "Si", "Si", "Si", "Ge", "Si", "Si", "Si", "Ge", "Si", "Si", "Si", "Si", "Si", "Si", "Si", "Si", "Ge", "Ge", "Si", "Si", "Si", "Ge", "Ge", "Ge", "Si", "Si", "Si", "Si", "Si", "Si", "Si", "Ge", "Si", "Si", "Si", "Si", "Si", "Ge", "Si", "Si", "Si"], "positions_A": [[7.682, 0.001, 0.68], [1.917, 0.004, 2.049], [1.917, 1.924, 3.408], [0.003, 1.924, 4.767], [0.023, 0.004, 6.111], [1.917, 0.003, 7.493], [1.92, 1.921, 8.862], [0.003, 1.924, 10.229], [0.004, 3.84, 0.685], [1.917, 3.838, 2.049], [1.921, 5.758, 3.403], [0.003, 5.758, 4.766], [0.001, 3.837, 6.131], [1.917, 3.838, 7.494], [1.898, 5.761, 8.842], [0.004, 5.758, 10.229], [3.841, 0.023, 0.701], [5.765, 0.004, 2.05], [5.765, 1.92, 3.414], [3.837, 1.924, 4.768], [3.817, 7.682, 6.116], [5.765, 0.003, 7.493], [5.762, 1.943, 8.881], [3.838, 1.924, 10.23], [3.838, 3.818, 0.706], [5.765, 3.838, 2.05], [5.761, 5.762, 3.408], [3.837, 5.758, 4.767], [3.84, 3.841, 6.136], [5.765, 3.837, 7.495], [5.785, 5.738, 8.862], [3.838, 5.758, 10.23], [7.682, 0.001, 11.587], [1.917, 0.004, 12.956], [1.917, 1.924, 14.315], [0.003, 1.924, 15.674], [0.004, 3.84, 11.592], [1.917, 3.838, 12.956], [1.921, 5.758, 14.309], [0.003, 5.758, 15.673], [3.841, 0.023, 11.607], [5.765, 0.004, 12.956], [5.765, 1.92, 14.321], [3.837, 1.924, 15.674], [3.838, 3.818, 11.612], [5.765, 3.838, 12.957], [5.761, 5.762, 14.315], [3.837, 5.758, 15.674], [0.0, 0.01, 17.058], [1.913, 0.023, 18.41], [1.914, 1.909, 19.795], [0.003, 1.913, 21.167], [7.679, 0.007, 22.543], [1.913, 0.02, 23.9], [1.888, 1.913, 25.283], [0.0, 1.912, 26.686], [7.678, 3.83, 17.054], [1.893, 3.816, 18.434], [1.911, 5.771, 19.801], [7.663, 5.769, 21.196], [0.021, 3.836, 22.524], [1.893, 3.822, 23.924], [1.913, 5.768, 25.307], [0.004, 5.768, 26.733], [3.84, 7.669, 17.078], [5.769, 0.0, 18.43], [5.769, 1.913, 19.8], [3.839, 1.894, 21.141], [3.844, 0.011, 22.547], [5.769, 0.025, 23.905], [5.792, 1.89, 25.305], [3.84, 1.89, 26.657], [3.844, 3.853, 17.074], [5.789, 3.84, 18.455], [5.773, 5.768, 19.807], [3.862, 5.789, 21.172], [3.82, 3.832, 22.528], [5.79, 3.819, 23.932], [5.768, 5.797, 25.331], [3.835, 5.787, 26.709], [0.0, 0.01, 28.068], [1.913, 0.023, 29.42], [1.914, 1.909, 30.806], [0.003, 1.913, 32.177], [7.678, 3.83, 28.065], [1.893, 3.816, 29.445], [1.911, 5.771, 30.811], [7.663, 5.769, 32.207], [3.84, 7.669, 28.088], [5.769, 0.0, 29.44], [5.769, 1.913, 30.811], [3.839, 1.894, 32.152], [3.844, 3.853, 28.084], [5.789, 3.84, 29.466], [5.773, 5.768, 30.817], [3.862, 5.789, 32.183]]}, "superlattice_after_relaxing": {"cell_A": [[7.682, 0.0, 0.0], [0.0, 7.682, 0.0], [0.0, 0.0, 32.876]], "symbols": ["Si", "Si", "Si", "Si", "Si", "Si", "Si", "Si", "Si", "Si", "Si", "Si", "Si", "Si", "Si", "Si", "Si", "Si", "Si", "Si", "Si", "Ge", "Si", "Si", "Si", "Si", "Si", "Si", "Si", "Si", "Si", "Ge", "Si", "Si", "Si", "Si", "Si", "Si", "Si", "Si", "Si", "Si", "Si", "Si", "Si", "Si", "Si", "Si", "Si", "Si", "Si", "Si", "Si", "Si", "Si", "Si", "Si", "Si", "Ge", "Si", "Si", "Si", "Ge", "Si", "Si", "Si", "Si", "Si", "Si", "Si", "Si", "Ge", "Ge", "Si", "Si", "Si", "Ge", "Ge", "Ge", "Si", "Si", "Si", "Si", "Si", "Si", "Si", "Ge", "Si", "Si", "Si", "Si", "Si", "Ge", "Si", "Si", "Si"], "positions_A": [[7.676, 0.004, 0.693], [1.925, -0.001, 2.039], [1.925, 1.927, 3.39], [0.007, 1.925, 4.752], [0.025, 0.005, 6.102], [1.916, 0.004, 7.49], [1.92, 1.922, 8.86], [0.005, 1.927, 10.23], [-0.009, 3.835, 0.68], [1.922, 3.842, 2.025], [1.922, 5.755, 3.394], [0.005, 5.757, 4.759], [0.002, 3.836, 6.124], [1.916, 3.837, 7.491], [1.897, 5.761, 8.839], [0.006, 5.755, 10.228], [3.846, 0.002, 0.675], [5.757, 0.005, 2.051], [5.757, 1.921, 3.412], [3.834, 1.926, 4.766], [3.815, 7.681, 6.112], [5.765, 0.004, 7.491], [5.762, 1.946, 8.883], [3.836, 1.925, 10.234], [3.849, 3.838, 0.674], [5.759, 3.836, 2.048], [5.759, 5.761, 3.406], [3.836, 5.756, 4.763], [3.839, 3.842, 6.134], [5.765, 3.837, 7.491], [5.785, 5.736, 8.861], [3.836, 5.758, 10.233], [7.683, 0.0, 11.581], [1.91, 0.005, 12.957], [1.91, 1.915, 14.332], [-0.008, 1.923, 15.695], [0.007, 3.841, 11.599], [1.916, 3.837, 12.976], [1.916, 5.768, 14.322], [-0.002, 5.76, 15.689], [3.84, 0.024, 11.613], [5.772, 0.003, 12.952], [5.772, 1.918, 14.315], [3.849, 1.896, 15.663], [3.834, 3.817, 11.621], [5.765, 3.839, 12.959], [5.766, 5.765, 14.315], [3.843, 5.787, 15.669], [-0.008, 0.0, 17.045], [1.917, 0.022, 18.386], [1.914, 1.907, 19.781], [0.005, 1.912, 21.159], [7.68, 0.007, 22.539], [1.912, 0.02, 23.899], [1.887, 1.912, 25.285], [0.002, 1.909, 26.693], [7.676, 3.841, 17.06], [1.899, 3.82, 18.426], [1.917, 5.776, 19.791], [7.664, 5.771, 21.187], [0.022, 3.836, 22.518], [1.892, 3.821, 23.924], [1.912, 5.769, 25.31], [0.006, 5.771, 26.743], [3.85, 7.686, 17.048], [5.766, -0.002, 18.423], [5.77, 1.913, 19.793], [3.838, 1.891, 21.134], [3.844, 0.013, 22.547], [5.771, 0.025, 23.904], [5.794, 1.887, 25.309], [3.839, 1.888, 26.663], [3.846, 3.838, 17.052], [5.783, 3.844, 18.451], [5.767, 5.77, 19.804], [3.861, 5.792, 21.173], [3.819, 3.83, 22.525], [5.793, 3.817, 23.933], [5.769, 5.799, 25.335], [3.834, 5.788, 26.716], [0.004, 0.011, 28.086], [1.917, 0.025, 29.446], [1.916, 1.918, 30.83], [-0.004, 1.914, 32.194], [7.679, 3.828, 28.069], [1.891, 3.814, 29.453], [1.911, 5.761, 30.829], [7.655, 5.766, 32.219], [3.837, 7.669, 28.099], [5.765, 0.001, 29.452], [5.766, 1.915, 30.824], [3.844, 1.921, 32.184], [3.844, 3.852, 28.093], [5.792, 3.837, 29.471], [5.772, 5.765, 30.822], [3.868, 5.76, 32.198]]}, "run_times": ["r²SCAN+rVV10 relaxation of a strained layer in VASP, 2 runs (32 atoms): 777 to 1,111 s each on 16 vCPUs (AMD EPYC).", "r²SCAN and HSE06 levels of a strained layer in VASP, 2 runs (32 atoms): 437 to 829 s each on 16 vCPUs (AMD EPYC).", "r²SCAN levels of a strained layer, without and with spin–orbit coupling, in VASP, 2 runs (32 atoms): 232 to 353 s each on 16 vCPUs (AMD EPYC, Intel Xeon).", "r²SCAN relaxation of the superlattice in VASP (96 atoms): 431 s on 60 vCPUs (AMD EPYC)."]}